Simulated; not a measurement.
{"formula": "Mo2Ni6Cu", "space_group": "P4_2/mnm", "property": "optical response and colour of a metal", "method": {"name": "r²SCAN", "program": "dft", "known_error": "In our tests on 21 metals, its reflectance near 633 nm missed the measured one by 4 percentage points in the median, but by 19 to 28 in copper, TiN and AuAl₂, and in an earlier test by 38 in VN."}, "notes": ["The spectrum is that of independent particles, without local fields or spin–orbit coupling. The free electrons' damping isn't calculated, but taken as 0.1 eV. The transitions between bands are smeared by 0.1 eV, and their lifetimes, which would smooth peaks and dips, are left out.", "A reflectance is a flat surface's at normal incidence, and the colour is that of its mirror reflection in daylight. They and ε are means over polarisations. The film is free-standing and has that mean ε, and the sunlight is AM1.5G. The sphere is far smaller than the wavelength, and a value for a range is a mean over photon energy.", "The lowest plasmon is taken as the first energy at which ε₁ rises through zero with an ε₂ under 2, or under 5 if that zero is sharp. The strongest peak of energy loss can lie far higher. Over 8 eV ε₁ often grazes zero, so the plasmon can be many eV wide, and another zero could have counted. Its energy hasn't been tested against measurement."], "structure": {"cell": {"a": 7.643, "c": 3.567}, "sites": [["Mo", "4f", 0.3229, 0.3229, 0], ["Ni", "4g", 0.3384, 0.6616, 0], ["Ni", "8i", 0.0037, 0.6686, 0], ["Cu", "2a", 0, 0, 0]], "relaxed_in": "r²SCAN", "starting_structure": "a calculated one from the Alexandria database"}, "values": {"unscreened_plasma_energy_of_free_electrons_eV": 2.05, "least_unscreened_plasma_energy_over_polarisations_eV": 1.84, "polarisation_of_plasmon_and_onset": "along c", "lowest_plasmon_eV": 14.39, "interband_onset_eV": null, "reflectance_percent": {"450 nm": 67, "550 nm": 65, "633 nm": 62, "650 nm": 62}, "permittivity_at_633_nm": {"ε1": 11, "ε2": 43}, "interband_ε2": {"0.5 eV": 66, "0.75 eV": 53, "1 eV": 53, "1.25 eV": 48, "1.5 eV": 41, "2 eV": 43, "3 eV": 27, "5 eV": 6.7}, "colour_CIELAB": {"L*": 84, "a*": -1, "b*": -2, "C*": 2}, "sunlight_absorbed_by_an_opaque_piece_percent": 36, "daylight_through_a_10_nm_film_percent": 8, "width_of_hyperbolic_range_eV": 0.0, "absorption_of_a_small_sphere_in_water_um2_per_um3": {"400 to 700 nm": 6.9, "700 to 1350 nm": 2.6}, "mean_interband_ε2_from_800_to_2500_nm": 51}, "ground_state": {"method": "r²SCAN", "program": "dft", "energy_above_hull_meV_per_atom": 49, "magnetic_order": "none"}, "notes_on_the_results": {"notes": ["The free electrons' plasma energy is 2.05 eV (1.8 across c and 2.4 along c). The plasmon is given for light polarised along c, where the crystal conducts best. That polarisation's ε₁ first rises through zero at 0.21 eV, but with an ε₂ of 124 that is too damped to count as a plasmon. The lowest zero that is sharp, or has little loss, is the plasmon at 14.39 eV.", "Up to 8 eV, the mean ε₂ of the transitions between bands has a local peak of 4.8 at 7.2 eV. For light polarised along c, the ε₂ of the transitions between bands is already over 1 at 0.3 eV, the lowest energy that is looked at, so no onset is given. A clear window, in which it stays under 1 just above the plasmon, is looked for only where the plasmon lies under 5 eV.", "The absorption of a small sphere of it in water has no strong, clear peak between 0.5 and 5 eV, but rises to 67 μm² per μm³ by 5 eV. The sphere's plasmon needs ε₁ near −3.5 and a small ε₂."]}, "run_times": {"this_property": ["r²SCAN single point with independent-particle optics (18 atoms, 300 k-points, 150-point k-mesh for the optics, 304 bands, k·p interpolation between the k-points): 6.1 min on 4 vCPUs (Intel Xeon)."]}}